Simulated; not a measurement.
{"formula": "Pd2CuAg", "space_group": "P4/mmm", "property": "electric field gradients and quadrupole couplings", "method": {"name": "r²SCAN", "program": "our DFT code", "known_error": "In our tests on 74 crystals, 83 quadrupole couplings of various elements lay typically 10% from the measured ones, and within 25% four times in five, though small ones can be far off."}, "notes": ["The gradients are for atoms at rest. Vzz is the tensor's principal value of largest size. A coupling is the size of eQVzz/h, for the isotope's tabulated quadrupole moment Q (Stone, IAEA, INDC(NDS)-0833, 2021).", "The gradient at Pd is what is left of large parts that cancel. In our repeats of gradients over 0.3 × 10²¹ V/m² that passed our other checks, our DFT code's and VASP's sizes differed by over a quarter at 3 of 36 sites of Pd and 12 of 55 of Pt."], "caution": "Some of these results are doubtful; see the notes after them.", "structure": {"cell": {"a": 2.825, "c": 7.335}, "sites": [["Pd", "2g", 0, 0, 0.2253], ["Cu", "1c", 0.5, 0.5, 0], ["Ag", "1d", 0.5, 0.5, 0.5]], "relaxed_in": "r²SCAN", "starting_structure": "a calculated one, made by putting other elements into a structure from the Materials Project or the Crystallography Open Database and relaxing it with the learned potential PET-OMat"}, "values": {"sites": {"Pd": {"Vzz_1e21_V_per_m2": -1.06, "asymmetry": 0.0, "isotope": "105Pd", "quadrupole_coupling_size_MHz": 17.0, "highest_NQR_line_MHz": 5.1}, "Cu": {"Vzz_1e21_V_per_m2": -1.03, "asymmetry": 0.0, "Vzz_axis": "along c", "isotope": "63Cu", "quadrupole_coupling_size_MHz": 5.5, "highest_NQR_line_MHz": 2.75}, "Ag": {"Vzz_1e21_V_per_m2": -1.3, "asymmetry": 0.0}}}, "ground_state": {"method": "r²SCAN", "program": "our DFT code", "energy_above_hull_meV_per_atom": 15, "magnetic_order": "none"}, "notes_on_the_results": {"notes": ["By Löwdin's projections, Cu's d orbitals hold 9.77 electrons, and dxy + dx²−y² − (dxz + dyz)/2 − dz² is −0.01, with z along the axis of Vzz. These counts move charge from anions to cations, so they compare only between sites with like neighbours, and to about 0.03 electron. A positive imbalance makes Vzz more positive, but uneven p orbitals, which aren't counted, often outweigh it.", "At Pd and Ag, a coarser mesh of k-points may change the gradient by up to a quarter, or by 0.04 × 10²¹ V/m² where it is small."]}, "run_times": {"this_property": ["Our DFT code, r²SCAN single point with electric field gradients (4 atoms, 17,248 k-points): 20 s on 16 vCPUs (AMD EPYC).", "Our DFT code, r²SCAN single point with electric field gradients (4 atoms, 6,776 k-points): 36 s on 4 vCPUs (AMD EPYC).", "Our DFT code, r²SCAN single point (4 atoms, 3,468 k-points): 27 s on 4 vCPUs (AMD EPYC).", "Together these used 9.5 vCPU-minutes."]}}